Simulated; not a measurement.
{"formula": "Ag2InF5", "space_group": "Cmcm", "property": "infrared spectrum", "method": {"name": "r²SCAN, from the harmonic vibrations at Γ and the Born charges", "program": "dft", "known_error": "In our tests of r²SCAN on 200 measured infrared and Raman lines of 41 crystals, half of the frequencies were within 1.6% and nine in ten within 7%, soft ones worst, but no intensity was compared with a measurement."}, "notes": ["By symmetry, the optical modes are 8Ag + 5B1g + 3B2g + 8B3g, seen in Raman spectra alone; 7B1u + 7B2u + 4B3u, seen in infrared spectra alone; and 3Au, seen in neither.", "Only a few kinds of bond are examined in naming a mode's motion, so it may also stretch others.", "The lines are at their harmonic, transverse frequencies, and a negative one is imaginary. Stability away from Γ wasn't calculated. Intensities are areas, averaged over directions and for a mole of the formula as it's written. A relative one has the largest as 100, and is null where symmetry forbids the line. Brackets give the direction of the field that is absorbed. Only the main shares of the kinetic energy are given.", "The remaining notes are on the crystal's structure and ground state.", "r²SCAN puts Cu's and Ag's filled d levels too high, so such a compound's gap is typically 1 to 2 eV too narrow, and can close."], "caution": "The crystal's structure or ground state is in some doubt; see the notes after the results.", "values": {"infrared_active_lines": 18, "strongest_line_cm-1": null, "as_calculated_for_the_unstable_structure": {"strongest_line_cm-1": 249, "its_intensity_km_per_mol": 284, "total_intensity_km_per_mol": 1489, "highest_polar_longitudinal_frequency_cm-1": 528, "lines": [{"frequency_cm-1": -21, "symmetry": "B3g", "relative_intensity": null, "raman_active": true, "kinetic_energy": "Ag 69%, F 31%"}, {"frequency_cm-1": -10, "symmetry": "B1u (∥ c)", "relative_intensity": 6, "raman_active": false, "kinetic_energy": "F 62%, Ag 35%"}, {"frequency_cm-1": 18, "symmetry": "B1g", "relative_intensity": null, "raman_active": true, "kinetic_energy": "Ag 45%, In 32%, F 23%"}, {"frequency_cm-1": 28, "symmetry": "Ag", "relative_intensity": null, "raman_active": true, "kinetic_energy": "Ag 58%, In 23%, F 19%"}, {"frequency_cm-1": 47, "symmetry": "B2g", "relative_intensity": null, "raman_active": true, "kinetic_energy": "Ag 61%, F 39%"}, {"frequency_cm-1": 48, "symmetry": "Au", "relative_intensity": null, "raman_active": false, "kinetic_energy": "Ag 91%"}, {"frequency_cm-1": 62, "symmetry": "B3g", "relative_intensity": null, "raman_active": true, "kinetic_energy": "In 37%, F 35%, Ag 27%"}, {"frequency_cm-1": 66, "symmetry": "B1g", "relative_intensity": null, "raman_active": true, "kinetic_energy": "F 44%, Ag 42%"}, {"frequency_cm-1": 69, "symmetry": "B2g", "relative_intensity": null, "raman_active": true, "kinetic_energy": "F 68%, Ag 32%"}, {"frequency_cm-1": 69, "symmetry": "B3u (∥ a)", "relative_intensity": 5, "raman_active": false, "kinetic_energy": "Ag 40%, F 34%, In 26%"}, {"frequency_cm-1": 77, "symmetry": "Ag", "relative_intensity": null, "raman_active": true, "kinetic_energy": "Ag 74%, In 17%"}, {"frequency_cm-1": 79, "symmetry": "Au", "relative_intensity": null, "raman_active": false, "kinetic_energy": "F 99%"}, {"frequency_cm-1": 80, "symmetry": "B1u (∥ c)", "relative_intensity": 10, "raman_active": false, "kinetic_energy": "Ag 73%, F 18%"}, {"frequency_cm-1": 82, "symmetry": "B2u (∥ b)", "relative_intensity": 3, "raman_active": false, "kinetic_energy": "Ag 95%"}, {"frequency_cm-1": 113, "symmetry": "B1g", "relative_intensity": null, "raman_active": true, "kinetic_energy": "F 50%, In 43%"}, {"frequency_cm-1": 114, "symmetry": "B3g", "relative_intensity": null, "raman_active": true, "kinetic_energy": "F 42%, Ag 40%, In 18%"}, {"frequency_cm-1": 119, "symmetry": "B3u (∥ a)", "relative_intensity": 23, "raman_active": false, "kinetic_energy": "F 62%, In 36%"}, {"frequency_cm-1": 124, "symmetry": "B1u (∥ c)", "relative_intensity": 0, "raman_active": false, "kinetic_energy": "F 64%, Ag 27%"}, {"frequency_cm-1": 126, "symmetry": "B2u (∥ b)", "relative_intensity": 0, "raman_active": false, "kinetic_energy": "F 70%, In 16%"}, {"frequency_cm-1": 129, "symmetry": "B3g", "relative_intensity": null, "raman_active": true, "kinetic_energy": "Ag 56%, F 43%"}, {"frequency_cm-1": 141, "symmetry": "B2u (∥ b)", "relative_intensity": 21, "raman_active": false, "kinetic_energy": "F 51%, Ag 33%, In 15%"}, {"frequency_cm-1": 141, "symmetry": "Ag", "relative_intensity": null, "raman_active": true, "kinetic_energy": "F 82%"}, {"frequency_cm-1": 152, "symmetry": "Ag", "relative_intensity": null, "raman_active": true, "kinetic_energy": "Ag 49%, F 40%"}, {"frequency_cm-1": 167, "symmetry": "B3g", "relative_intensity": null, "raman_active": true, "kinetic_energy": "F 82%"}, {"frequency_cm-1": 172, "symmetry": "B1u (∥ c)", "relative_intensity": 2, "raman_active": false, "kinetic_energy": "F 71%, In 21%"}, {"frequency_cm-1": 199, "symmetry": "Ag", "relative_intensity": null, "raman_active": true, "kinetic_energy": "F 71%, In 25%"}, {"frequency_cm-1": 201, "symmetry": "B2u (∥ b)", "relative_intensity": 40, "raman_active": false, "kinetic_energy": "F 79%, In 21%"}, {"frequency_cm-1": 238, "symmetry": "B3g", "relative_intensity": null, "raman_active": true, "kinetic_energy": "F 88%"}, {"frequency_cm-1": 241, "symmetry": "B1u (∥ c)", "relative_intensity": 67, "raman_active": false, "kinetic_energy": "F 81%"}, {"frequency_cm-1": 247, "symmetry": "Au", "relative_intensity": null, "raman_active": false, "kinetic_energy": "F 92%"}, {"frequency_cm-1": 249, "symmetry": "Ag", "relative_intensity": null, "raman_active": true, "kinetic_energy": "F 97%"}, {"frequency_cm-1": 249, "symmetry": "B3u (∥ a)", "relative_intensity": 100, "raman_active": false, "kinetic_energy": "F 90%"}, {"frequency_cm-1": 254, "symmetry": "B2g", "relative_intensity": null, "raman_active": true, "kinetic_energy": "F 94%"}, {"frequency_cm-1": 255, "symmetry": "B1g", "relative_intensity": null, "raman_active": true, "kinetic_energy": "F 91%"}, {"frequency_cm-1": 296, "symmetry": "B2u (∥ b)", "relative_intensity": 23, "raman_active": false, "kinetic_energy": "F 94%"}, {"frequency_cm-1": 359, "symmetry": "B1u (∥ c)", "relative_intensity": 0, "raman_active": false, "kinetic_energy": "F 99%", "motion": "stretches In–F"}, {"frequency_cm-1": 372, "symmetry": "B3g", "relative_intensity": null, "raman_active": true, "kinetic_energy": "F 96%", "motion": "stretches In–F"}, {"frequency_cm-1": 437, "symmetry": "Ag", "relative_intensity": null, "raman_active": true, "kinetic_energy": "F 86%", "motion": "stretches In–F"}, {"frequency_cm-1": 442, "symmetry": "B2u (∥ b)", "relative_intensity": 65, "raman_active": false, "kinetic_energy": "F 84%, In 16%", "motion": "stretches In–F"}, {"frequency_cm-1": 465, "symmetry": "B1u (∥ c)", "relative_intensity": 58, "raman_active": false, "kinetic_energy": "F 83%, In 17%", "motion": "stretches In–F"}, {"frequency_cm-1": 475, "symmetry": "B3u (∥ a)", "relative_intensity": 62, "raman_active": false, "kinetic_energy": "F 92%", "motion": "stretches In–F"}, {"frequency_cm-1": 475, "symmetry": "B1g", "relative_intensity": null, "raman_active": true, "kinetic_energy": "F 92%", "motion": "stretches In–F"}, {"frequency_cm-1": 498, "symmetry": "B2u (∥ b)", "relative_intensity": 39, "raman_active": false, "kinetic_energy": "F 95%", "motion": "stretches In–F"}, {"frequency_cm-1": 510, "symmetry": "B3g", "relative_intensity": null, "raman_active": true, "kinetic_energy": "F 83%, In 17%", "motion": "stretches In–F"}, {"frequency_cm-1": 521, "symmetry": "Ag", "relative_intensity": null, "raman_active": true, "kinetic_energy": "F 94%", "motion": "stretches In–F"}]}}, "structure": {"cell": {"a": 4.228, "b": 12.565, "c": 10.418}, "sites": [["Ag", "8f", 0, 0.1264, 0.1054], ["In", "4c", 0, 0.827, 0.25], ["F", "4c", 0, 0.3081, 0.25], ["F", "8f", 0, 0.058, 0.6122], ["F", "8f", 0, 0.2901, 0.6091]], "relaxed_in": "r²SCAN", "starting_structure": "a calculated one from the Alexandria database"}, "ground_state": {"method": "r²SCAN", "program": "dft", "energy_above_hull_meV_per_atom": 59, "magnetic_order": "none"}, "notes_on_the_results": {"notes": ["No line or strength counts as a value, since the structure is unstable.", "The Born charges, as means over directions and each element's atoms, are 1.34 for Ag, 3.12 for In and −1.16 for F. A line's dipole needn't follow from the mean Born charges, since their principal values run from −1.92 to −0.60 for F.", "An imaginary frequency means that in r²SCAN the crystal would distort along that vibration. Moving the atoms along the vibration at 21i cm⁻¹ would lower the space group to C2/m.", "The remaining notes are on the crystal's structure and ground state.", "The crystal lies 59 meV per atom above another structure of this formula, one from Alexandria in space group Pnma."]}, "run_times": {"this_property": ["r²SCAN DFPT Γ-point phonons, permittivity and Born charges with their ground state (16 atoms, 81 k-points, further k-points of its own for the field's response): 48 s on 16 vCPUs (AMD EPYC)."]}}